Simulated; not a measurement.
{"formula": "Sr4Pd5ZnP6", "space_group": "Immm", "property": "relaxed structure and formation energy", "method": {"name": "r²SCAN", "program": "dft", "known_error": "On compounds other than oxides and halides in our tests, it missed measured formation enthalpies by 0.06 eV per atom and volumes by 1.6% on average. Its competing phases and elements may have used any of our builds. Put on one zero, their energies agreed within 0.13 meV per atom in nine of ten, but about one magnetic run in fifty ended in another state."}, "notes": ["A learned potential took the relaxation's first steps, and DFT finished it. No distortion of lower symmetry was looked for, except any that an order of spins or orbitals brings, so the crystal may be unstable against one.", "The hull is built from a list of measured and predicted phases of these elements, in the same method. Most of those were relaxed by a learned potential and then loosely by DFT, which in a few left the potential's cell as it was.", "In our tests the cohesive energies of 22 transition metals missed by 0.4 eV per atom on average, and a compound carries its elements' errors in proportion.", "The states at the Fermi level are averaged over about 0.1 eV.", "A label such as Sr1 counts that element's sites, in the structure's order.", "Our list of phases has no other structure of this formula, so none was compared."], "structure": {"cell": {"a": 4.163, "b": 4.197, "c": 35.139}, "sites": [["Sr", "4i", 0, 0, 0.3215], ["Sr", "4j", 0.5, 0, 0.424], ["Pd", "2a", 0, 0, 0], ["Pd", "4j", 0.5, 0, 0.1116], ["Pd", "4j", 0.5, 0, 0.2495], ["Zn", "2c", 0.5, 0.5, 0], ["P", "4i", 0, 0, 0.1474], ["P", "4i", 0, 0, 0.2117], ["P", "4j", 0.5, 0, 0.0436]], "relaxed_in": "r²SCAN", "before_relaxation": {"source": "a calculated one, made by putting other elements into a structure from the Materials Project or the Crystallography Open Database and relaxing it with the learned potential PET-OMat", "space_group": "Immm", "cell": {"a": 4.169, "b": 4.262, "c": 35.268}, "sites": [["Sr", "4i", 0, 0, 0.3214], ["Sr", "4j", 0.5, 0, 0.4237], ["Pd", "2a", 0, 0, 0], ["Pd", "4j", 0.5, 0, 0.1111], ["Pd", "4j", 0.5, 0, 0.2487], ["Zn", "2c", 0.5, 0.5, 0], ["P", "4i", 0, 0, 0.1474], ["P", "4i", 0, 0, 0.2119], ["P", "4j", 0.5, 0, 0.043]]}}, "values": {"formation_energy_eV_per_atom": -0.947, "energy_above_hull_meV_per_atom": 45, "cohesive_energy_eV_per_atom": 4.04, "band_gap_eV": 0.0, "states_at_fermi_level_per_eV_per_atom": 0.27, "unenhanced_sommerfeld_coefficient_mJ_per_K2_per_mol_of_atoms": 0.63, "density_g_per_cm3": 6.13, "volume_Å3_per_atom": 19.18, "magnetic_order": "none", "dimensions_of_bonding": 3, "is_polar": false, "nearest_neighbours_Å": {"P–P": 2.26, "Pd–P": 2.39, "Zn–P": 2.6, "Sr–P": 3.15}, "neighbours": {"Sr1": "8 P (4 at 3.15 and 4 at 3.18 Å) and 2 Pd at 3.15 Å [1 more P at 3.86 Å]", "Sr2": "6 P (4 at 3.17 and 2 at 3.27 Å) and 4 Pd at 3.21 Å [SrP₆ trigonal prism]", "Pd1": "4 P at 2.58 Å and 4 Zn at 2.96 Å", "Pd2": "3 P (1 at 2.39 and 2 at 2.43 Å) [PdP₃ trigonal plane]", "Pd3": "4 P (2 at 2.47 and 2 at 2.50 Å) and 4 Pd at 2.96 Å [PdP₄ tetrahedron, angles 107 to 115°]", "Zn": "4 P at 2.60 Å and 4 Pd at 2.96 Å", "P1": "1 P at 2.26 Å, 2 Pd at 2.43 Å and 6 Sr (4 at 3.15 and 2 at 3.27 Å)", "P2": "1 P at 2.26 Å, 4 Pd (2 at 2.47 and 2 at 2.50 Å) and 4 Sr at 3.18 Å", "P3": "3 Pd (1 at 2.39 and 2 at 2.58 Å), 2 Zn at 2.60 Å and 4 Sr at 3.17 Å"}, "shortest_distances_of_other_pairs_Å": {"Sr–Zn": 3.39}, "lowest_mixture_of_other_formulas": [{"formula": "Sr2Pd3P3", "space_group": "Immm", "share_of_atoms": 0.5, "formation_energy_eV_per_atom": -1.006, "structure_is_from": "the Materials Project"}, {"formula": "Sr3Pd4P4", "space_group": "Pmmm", "share_of_atoms": 0.344, "formation_energy_eV_per_atom": -1.043, "structure_is_from": "OQMD"}, {"formula": "SrZn2P2", "space_group": "P-3m1", "share_of_atoms": 0.156, "formation_energy_eV_per_atom": -0.838, "structure_is_from": "the Materials Project"}], "energy_above_that_mixture_meV_per_atom": 45}, "notes_on_the_results": {"notes": ["Through its 8 P, Sr1 shares faces with 4 Sr, edges with 6 Sr and 6 Pd, and corners with 4 Sr and 12 Pd. Through its 6 P, Sr2 shares faces with 2 Sr, edges with 4 Sr, 6 Pd and 2 Zn, and corners with 8 Sr (Sr–P–Sr 134 to 138°), 4 Pd and 4 Zn. Through its 4 P, Pd1 shares edges with 4 Sr, 2 Pd and 4 Zn, and corners with 8 Sr and 4 Pd (Pd–P–Pd 126°). Through its 3 P, Pd2 shares edges with 6 Sr, and corners with 4 Sr, 4 Pd (Pd–P–Pd 118 to 126°) and 2 Zn. Through its 4 P, Pd3 shares edges with 4 Sr and 4 Pd, and corners with 8 Sr and 4 Pd (Pd–P–Pd 114 to 115°). Through its 4 P, Zn shares edges with 4 Sr, 4 Pd and 2 Zn, and corners with 8 Sr and 4 Pd.", "The formation energy is relative to fcc Sr (ferromagnetic in r²SCAN, unlike the real metal; the moments lower that metal by about 8 meV per Sr atom), fcc Pd (ferromagnetic in r²SCAN, unlike the real metal; the moments lower that metal by about 10 meV per Pd atom), hcp Zn and black P (measured enthalpies usually start from red P or else from white P, which lies higher).", "No lower state came from starting with parallel or opposed spins."]}, "run_times": {"relaxation_and_ground_state": ["The learned potential PET-MAD, first guess at the structure, which DFT may not use (16 atoms): 15 s on 4 vCPUs (Intel Xeon).", "r²SCAN single point, 3 runs (16 atoms): from 9 s (144 k-points, light settings) to 29 s (200 k-points, light settings) on 4 vCPUs, summing to 53 s.", "r²SCAN single point, 9 runs: from 8 s (16 atoms, 144 k-points, spin-polarised, light settings) to 47 s (32 atoms, 72 k-points, spin-polarised, light settings) on 16 vCPUs (AMD EPYC), summing to 3.1 min.", "r²SCAN relaxation (16 atoms, 140 k-points, 5 steps): 17 s on 16 vCPUs (AMD EPYC).", "r²SCAN single point with band energies (16 atoms, 160 k-points, bands at 165 k-points): 34 s on 16 vCPUs (AMD EPYC).", "Together these used 68 vCPU-minutes."]}}